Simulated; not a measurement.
{"formula": "Rb6NbI12", "space_group": "R-3", "property": "band gap", "method": {"name": "HSE06, without phonons or spin–orbit coupling", "program": "dft"}, "notes": ["HSE06 exaggerates a metal's splitting of the spins, and can make a half-metal of one that really has no such gap, or no moments.", "The calculation keeps the crystal's symmetry, so it could miss a gap that needs orbitals or charges to order, or atoms to pair.", "The remaining notes are on the crystal's structure and ground state.", "Without a U, r²SCAN+rVV10 can turn an insulating oxide or halide with moments into a metal.", "r²SCAN+rVV10 can give a metal moments that are too large, or that the real one lacks, and can choose the wrong order."], "caution": "Some of these results are doubtful; see the notes after them.", "values": {"band_gap_eV": 0.0, "gap_of_one_spin_eV": 1.38, "sizes_of_the_largest_moments_within_atomic_spheres_μB": {"I": 0.14}}, "structure": {"cell": {"a": 13.819, "c": 18.662}, "sites": [["Rb", "18f", 0.0669, 0.2799, 0.6086], ["Nb", "3a", 0, 0, 0], ["I", "18f", 0.0679, 0.287, 0.4182], ["I", "18f", 0.0849, 0.8976, 0.9122]], "relaxed_in": "r²SCAN+rVV10", "starting_structure": "a calculated one from the Alexandria database"}, "ground_state": {"method": "r²SCAN+rVV10", "program": "dft", "energy_above_hull_meV_per_atom": 142, "band_gap_eV": 0.0, "band_gap_with_spin_orbit_eV": 0.0, "magnetic_order": "ferromagnetic"}, "notes_on_the_results": {"notes": ["It is a half-metal in HSE06: the majority spin has a gap of 1.38 eV, with the Fermi level about 0.5 eV above the gap's lower edge.", "In r²SCAN+rVV10 it is a half-metal too.", "The remaining notes are on the crystal's structure and ground state.", "The ground state's Fermi level lies less than 0.1 eV below a gap of about 0.6 eV, with 1 hole between them for every 19 atoms."], "on_the_method": {"known_error": "In our tests HSE06 and r²SCAN disagreed on which magnets are half-metals, as on Co₂MnSi and Co₂FeSi, and we have no test of one spin's gap against measurement."}}, "run_times": {"this_property": ["HSE06 single point with band energies (19 atoms, 2×2×2 k-mesh, bands at 5 k-points, spin-polarised): 11 min on 32 vCPUs (AMD EPYC).", "PBEsol+U single point (19 atoms, 4 k-points, spin-polarised): 21 s on 4 vCPUs (AMD EPYC).", "HSE06 single point (19 atoms, 2×2×2 k-mesh, spin-polarised): 6.2 min on 32 vCPUs (AMD EPYC).", "Together these used 9.2 vCPU-hours."]}}